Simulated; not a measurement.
{"formula": "InGaSeS", "space_group": "P-3m1", "property": "infrared spectrum", "method": {"name": "r²SCAN+rVV10, from the harmonic vibrations at Γ and the Born charges, with the response to a field in r²SCAN", "program": "dft", "known_error": "In our tests of r²SCAN on 200 measured infrared and Raman lines of 41 crystals, half of the frequencies were within 1.6% and nine in ten within 7%, soft ones worst, but no intensity was compared with a measurement."}, "notes": ["By symmetry, the optical modes are 4A1g + 4Eg, seen in Raman spectra alone; and 3A2u + 3Eu, seen in infrared spectra alone.", "Only a few kinds of bond are examined in naming a mode's motion, so it may also stretch others.", "The lines are at their harmonic, transverse frequencies. Stability away from Γ wasn't calculated. Intensities are areas, averaged over directions and for a mole of the formula as it's written. A relative one has the largest as 100, and is null where symmetry forbids the line. Brackets give the direction of the field that is absorbed. Only the main shares of the kinetic energy are given.", "The remaining notes are on the crystal's structure and ground state.", "The gap in r²SCAN+rVV10 is typically 20 to 30% too narrow, by our tests."], "caution": "Some of these results are doubtful; see the notes after them.", "values": {"infrared_active_lines": 6, "strongest_line_cm-1": 262, "its_intensity_km_per_mol": 470, "total_intensity_km_per_mol": 783, "highest_polar_longitudinal_frequency_cm-1": 302, "lines": [{"frequency_cm-1": 20, "symmetry": "Eg", "relative_intensity": null, "raman_active": true, "kinetic_energy": "In 38%, Se 27%, Ga 24%"}, {"frequency_cm-1": 37, "symmetry": "A1g", "relative_intensity": null, "raman_active": true, "kinetic_energy": "In 40%, Se 26%, Ga 24%"}, {"frequency_cm-1": 50, "symmetry": "Eu (⊥ c)", "relative_intensity": 0, "raman_active": false, "kinetic_energy": "In 41%, Se 26%, Ga 24%"}, {"frequency_cm-1": 52, "symmetry": "Eg", "relative_intensity": null, "raman_active": true, "kinetic_energy": "In 42%, Se 25%, Ga 24%"}, {"frequency_cm-1": 131, "symmetry": "A2u (∥ c)", "relative_intensity": 0, "raman_active": false, "kinetic_energy": "Se 47%, In 32%"}, {"frequency_cm-1": 138, "symmetry": "A1g", "relative_intensity": null, "raman_active": true, "kinetic_energy": "Se 47%, In 33%"}, {"frequency_cm-1": 204, "symmetry": "Eu (⊥ c)", "relative_intensity": 50, "raman_active": false, "kinetic_energy": "Ga 53%, Se 47%", "motion": "stretches Ga–Se"}, {"frequency_cm-1": 204, "symmetry": "Eg", "relative_intensity": null, "raman_active": true, "kinetic_energy": "Ga 52%, Se 48%", "motion": "stretches Ga–Se"}, {"frequency_cm-1": 257, "symmetry": "A2u (∥ c)", "relative_intensity": 12, "raman_active": false, "kinetic_energy": "Ga 53%, S 25%, Se 22%"}, {"frequency_cm-1": 262, "symmetry": "Eu (⊥ c)", "relative_intensity": 100, "raman_active": false, "kinetic_energy": "S 79%, In 20%", "motion": "stretches In–S"}, {"frequency_cm-1": 263, "symmetry": "Eg", "relative_intensity": null, "raman_active": true, "kinetic_energy": "S 80%, In 20%", "motion": "stretches In–S"}, {"frequency_cm-1": 267, "symmetry": "A1g", "relative_intensity": null, "raman_active": true, "kinetic_energy": "Ga 62%, Se 26%", "motion": "stretches Ga–Se"}, {"frequency_cm-1": 298, "symmetry": "A2u (∥ c)", "relative_intensity": 5, "raman_active": false, "kinetic_energy": "S 50%, In 28%, Ga 17%", "motion": "stretches In–S"}, {"frequency_cm-1": 306, "symmetry": "A1g", "relative_intensity": null, "raman_active": true, "kinetic_energy": "S 65%, In 27%", "motion": "stretches In–S"}]}, "structure": {"cell": {"a": 3.807, "c": 16.26}, "sites": [["In", "2d", "1/3", "2/3", 0.1681], ["Ga", "2d", "1/3", "2/3", 0.329], ["Se", "2d", "1/3", "2/3", 0.6008], ["S", "2d", "1/3", "2/3", 0.9059]], "relaxed_in": "r²SCAN+rVV10", "starting_structure": "a calculated one, made by putting other elements into a structure from the Materials Project or the Crystallography Open Database and relaxing it with the learned potential PET-OMat"}, "ground_state": {"method": "r²SCAN+rVV10", "program": "dft", "energy_above_hull_meV_per_atom": 41, "magnetic_order": "none"}, "notes_on_the_results": {"notes": ["The Born charges, as means over directions and each element's atoms, are 2.03 for In, 1.76 for Ga, −1.82 for Se and −1.98 for S. A line's dipole needn't follow from the mean Born charges, since their principal values run from 1.25 to 2.43 for In, from 0.86 to 2.22 for Ga, from −2.28 to −0.90 for Se and from −2.36 to −1.21 for S.", "The lowest vibration at Γ, at 20 cm⁻¹, is too near zero to tell whether the crystal would distort."]}, "run_times": {"this_property": ["r²SCAN+rVV10 finite-difference Γ-point phonons with their ground state (8 atoms, 144 k-points): 4.7 min on 4 vCPUs (AMD EPYC 7R43).", "r²SCAN DFPT permittivity and Born charges with their ground state (8 atoms, 144 k-points, 432-point k-mesh for the density and further k-points of its own for the field's response): 35 s on 16 vCPUs (Intel Xeon).", "Together these used 28 vCPU-minutes."]}}